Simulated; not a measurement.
{"formula": "C14H10CdN12S2", "space_group": "C2/c", "property": "effective masses", "method": {"name": "r²SCAN+rVV10 without spin–orbit coupling or phonons, as the bare bands' conductivity masses, averaged over each edge's carriers at 300 K", "program": "The DFT code and BoltzTraP2 26.3.1"}, "notes": ["A carrier's mass is the harmonic mean over directions.", "The distance to the next band is the least at one k-point, among the states within 0.1 eV of the edge.", "A density-of-states mass gives the effective density of states at 300 K, and can lie under the conductivity mass where a band isn't parabolic.", "Spin–orbit coupling splits a degenerate valence top, and can make the holes' density-of-states mass lighter.", "Values are capped at 50 mₑ. A heavier mass is only rough, and the interpolation's noise can make it far too light.", "Coordinates of k are in the reciprocal axes of the conventional cell.", "The remaining notes are on the crystal's structure and ground state.", "The gap in r²SCAN+rVV10 is typically 20 to 30% too narrow, by our tests."], "caution": "Some of these results are doubtful; see the notes after them.", "structure": {"cell": {"a": 25.83, "b": 7.156, "c": 10.988, "beta": 114.89}, "sites": [["Cd", "4e", 0, 0.0955, 0.25], ["C", "8f", 0.0638, 0.1327, 0.584], ["C", "8f", 0.0647, 0.3585, 0.0954], ["C", "8f", 0.1102, 0.3549, 0.3068], ["C", "8f", 0.1931, 0.1016, 0.0608], ["C", "8f", 0.1991, 0.5032, 0.817], ["C", "8f", 0.221, 0.018, 0.9909], ["C", "8f", 0.2256, 0.4149, 0.7455], ["N", "8f", 0.0585, 0.1012, 0.4744], ["N", "8f", 0.0605, 0.3066, 0.2103], ["N", "8f", 0.1139, 0.4355, 0.1157], ["N", "8f", 0.1426, 0.4316, 0.2514], ["N", "8f", 0.2199, 0.1357, 0.1923], ["N", "8f", 0.2247, 0.4643, 0.4473], ["H", "8f", 0.0312, 0.3375, -0.0039], ["H", "8f", 0.1233, 0.3385, 0.4132], ["H", "8f", 0.1486, 0.1414, 0.0106], ["H", "8f", 0.1993, 0.0083, 0.3837], ["H", "8f", 0.2036, 0.3906, 0.6385], ["S", "8f", 0.0711, 0.1776, 0.7356]], "relaxed_in": "r²SCAN+rVV10", "starting_structure": "a measured one from the Crystallography Open Database"}, "values": {"electron_mass_mₑ": 7.1, "electron_masses_by_direction_mₑ": {"along b": 3.2, "along c": 9.0, "normal to the bc plane": "over 50"}, "electron_density_of_states_mass_mₑ": 5.7, "effective_density_of_conduction_states_at_300_K_per_cm3": 3.5e+20, "conduction_bottom_at": "zone-boundary point k = (1, 0, 0)", "distance_to_the_next_conduction_band_eV": 0.0, "hole_mass_mₑ": 10, "hole_masses_by_direction_mₑ": {"along c": 3.8, "normal to the bc plane": 43, "along b": "over 50"}, "hole_density_of_states_mass_mₑ": 12, "effective_density_of_valence_states_at_300_K_per_cm3": 1e+21, "valence_top_at": "zone-boundary point k = (0, 0, 0.5)", "distance_to_the_next_valence_band_eV": 0.0}, "ground_state": {"method": "r²SCAN+rVV10", "program": "dft", "energy_above_hull_meV_per_atom": 268, "magnetic_order": "none"}, "notes_on_the_results": {"notes": ["Electrons, whose edge lies at the zone-boundary point k = (1, 0, 0): 3.25 mₑ along b, 9.01 along c and 170 normal to the bc plane, with a harmonic mean of 7.06. Their density-of-states mass, with all bands and valleys, is 5.75 mₑ. At the edge's own wavevector, the next band lies 0.11 eV higher. Among the states within 0.1 eV of the edge, that vertical distance falls to zero.", "Holes, whose edge lies at the zone-boundary point k = (0, 0, 0.5): 3.80 mₑ along c, 43.3 normal to the bc plane and 190 along b, with a harmonic mean of 10.3. Their density-of-states mass, with all bands and valleys, is 11.9 mₑ. Two bands meet at the edge, to within 5 meV."], "on_the_method": {"known_error": "We have no test on bands as narrow as its electrons' and holes', whose masses depend strongly on the functional, and whose real carriers often hop as small polarons."}}, "run_times": {"this_property": ["r²SCAN+rVV10 single point with band energies, 6 runs (78 atoms, 15 k-points): from 7 s (bands at 1 k-point) to 2.3 min (bands at 320 k-points) on 16 vCPUs, summing to 7.2 min.", "BoltzTraP2, band interpolation and Boltzmann transport (78 atoms, 13 bands, 393 irreducible k-points): 4 s on 4 vCPUs (Intel Xeon).", "Together these used 1.9 vCPU-hours."]}}